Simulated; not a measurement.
{"material": "amorphous Si₆₁Sr₁₆Al₁₃Ca₁₀ oxide", "family": "silicate glasses and oxynitrides", "design": {"base": "Si", "second": "Al", "second_percent": 13, "third": "Sr", "third_percent": 16, "fourth": "Ca", "fourth_percent": 10, "nitrogen": 0}, "nominal_atomic_percent": {"Al": 4.86, "Ca": 3.74, "O": 62.62, "Si": 22.8, "Sr": 5.98}, "method": "The learned potential PET-MAD-S 1.6 cooled 6 melts of about 101 atoms (starting temperature 3800 to 4400 K) at 83 to 97 K/ps, with its pressure corrected to DFT's, to 45% of their starting temperature, and then to 300 K in a few ps. r²SCAN+rVV10 then relaxed each glass's atoms and volume at 0 K. Springs kept the hot anions from pairing. So fast a quench leaves more disorder than a real glass has, and the composition may really crystallise or unmix. VASP then calculated the cells in r²SCAN+rVV10 at one k-point, without spin. A cell counts as relaxed if no force is over 0.15 eV/Å. A learned potential proposes how the ions follow a strain or a field, and directions in which it slides are pinned. That can leave one cell's modulus a fifth too high. The moduli are Voigt's averages, an upper bound. Neighbours are counted within 1.32 times the cation's usual distance to its three nearest anions, and their means are over the cations. The mean bond length averages each kind of bond's median. The formation energy is from the elements' crystals and molecules, whose runs had their own cutoff and k-meshes, with no correction. The electrons' responses are plain r²SCAN's. The spectrum is of independent electrons on a finer mesh, with the empty bands raised by HSE06's shift. Tauc's line is fitted where α is 30,000 to 200,000 per cm, and no gap is given where it ends well below the cells' lowest transitions. The index is at 633 nm, from ε∞ in a finite field, with that spectrum's dispersion.", "check_against_measurements": {"summary": "Against measurements on dense films and bulk glasses of oxides and oxynitrides, this method's mean error, and its root-mean-square error in a change, were: density 1% low and 5% (45 cases); Young's modulus 18% low and 21% (29 cases); index 1% high and 3% (34 cases); dielectric constant κ 3% low and 37% (76 cases); Tauc gap 13% low and 23% (31 cases, and 1 with no value). Over amorphous materials of all sorts, they were 1% high and 2% for 50 bond lengths, and 1% high and 13% for 53 coordination numbers. No formation energy or thermal conductivity was compared.", "properties": {"density": {"bar": "met", "least_change_taken_as_resolved": "12%"}, "Young's modulus": {"bar": "missed, with an error in a change of 21% (23% among films), against a bar of 11% and 64% for predicting no change", "least_change_taken_as_resolved": "26%"}, "refractive index": {"bar": "missed, with an error in a change of 4.1% among films, against a bar of 3.5% and 19% for predicting no change", "least_change_taken_as_resolved": "7%"}, "dielectric constant κ": {"bar": "missed, with an error in a change of 37% (45% among films), against a bar of 15% and 90% for predicting no change", "least_change_taken_as_resolved": "57%"}, "Tauc gap": {"bar": "missed, with an error in a change of 23%, against a bar of 9% and 39% for predicting no change", "least_change_taken_as_resolved": "26%"}, "mean bond length": {"bar": "missed, with an error in a change of 2.7% among films, against a bar of 2% and 22% for predicting no change", "least_change_taken_as_resolved": "4%"}, "mean coordination number": {"bar": "missed, with an error in a change of 13% (15% among films), against a bar of 10% and 69% for predicting no change", "least_change_taken_as_resolved": "17%"}}}, "density_g_per_cm3": {"mean": 2.856, "standard_error": 0.014, "cells": 6}, "youngs_modulus_gpa": {"mean": 68.963, "standard_error": 2.366, "cells": 6}, "refractive_index": {"mean": 1.573, "standard_error": 0.004, "cells": 4}, "static_dielectric_constant": {"mean": 7.367, "standard_error": 0.707, "cells": 4}, "tauc_gap_ev": {"mean": 6.452, "standard_error": 0.028, "cells": 4}, "mean_coordination": {"mean": 4.681, "standard_error": 0.034, "cells": 6}, "mean_bond_length_angstrom": {"mean": 1.971, "standard_error": 0.005, "cells": 6}, "formation_energy_ev_per_atom": {"mean": -3.13, "standard_error": 0.008, "cells": 6}, "reuss_lower_bound_on_youngs_modulus_gpa": 61.812, "neighbours": {"Al": {"O": {"number": 4.167, "median_distance_angstrom": 1.76}}, "Ca": {"O": {"number": 6.045, "median_distance_angstrom": 2.379}}, "O": {"Al": {"number": 0.33, "median_distance_angstrom": 1.76}, "Ca": {"number": 0.351, "median_distance_angstrom": 2.379}, "Si": {"number": 1.459, "median_distance_angstrom": 1.629}, "Sr": {"number": 0.652, "median_distance_angstrom": 2.624}}, "Si": {"O": {"number": 4.007, "median_distance_angstrom": 1.629}}, "Sr": {"O": {"number": 6.861, "median_distance_angstrom": 2.624}}}, "spectrum": {"note": "Near and below the gap it includes the defect states that so fast a quench leaves.", "photon_energy_ev": [5.5, 6.0, 6.5, 7.0, 7.5, 8.0, 8.5, 9.0, 9.5], "epsilon_2": [0.002, 0.009, 0.042, 0.104, 0.209, 0.413, 0.698, 1.085, 1.483]}, "notes_on_the_results": {"remarks": ["HSE06's highest filled and lowest empty levels at Γ, which may be a defect's, lie 5.42, 5.53, 5.32, 5.64 eV apart in the cells. It puts the six levels on each side of the gap 1.14 eV further apart, on average, than r²SCAN does.", "Tauc's line is fitted to the cells' mean r²SCAN spectrum of independent electrons, raised by that much, where α is 30,000 to 200,000 cm⁻¹. α first reaches 10,000 cm⁻¹ at 6.60 eV and 100,000 cm⁻¹ at 8.10 eV.", "The cells' own indices are 1.569, 1.568, 1.570, 1.584, and those cells' mean density is 2.869 g/cm³."]}, "run_times": ["melt and quench on the learned potential PET-MAD-S 1.6 (with VASP's single points, to correct its pressure), 6 runs (99 to 104 atoms): 5,470 to 5,700 s each on 4 vCPUs (AMD EPYC).", "r²SCAN+rVV10 relaxation in VASP, 6 runs (99 to 104 atoms): 271 to 753 s each on 16 vCPUs (AMD EPYC, Intel Xeon).", "r²SCAN response to a field in VASP, 4 runs (99 to 104 atoms): 961 to 2,027 s each on 16 vCPUs (AMD EPYC, Intel Xeon).", "r²SCAN+rVV10 force constants in VASP, 4 runs (99 to 104 atoms): 400 to 752 s each on 16 vCPUs (AMD EPYC, Intel Xeon).", "r²SCAN+rVV10 elastic constants in VASP, 6 runs (99 to 104 atoms): 720 to 1,165 s each on 16 vCPUs (AMD EPYC, Intel Xeon).", "HSE06 levels in VASP, 4 runs (99 to 104 atoms): 158 to 287 s each on 16 vCPUs (AMD EPYC, Intel Xeon).", "r²SCAN optical spectrum in VASP, 4 runs (99 to 104 atoms): 430 to 500 s each on 16 vCPUs (Intel Xeon).", "r²SCAN response to a field in VASP (again, by damped steps, as the Born charges had missed their sum rule) (102 atoms): 1,321 s on 16 vCPUs (Intel Xeon)."]}